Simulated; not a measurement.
{"formula": "Na2S5", "space_group": "Pba2", "property": "effective masses", "method": {"name": "r²SCAN without spin–orbit coupling or phonons, as the bare bands' conductivity masses, averaged over each edge's carriers at 300 K", "program": "The DFT code and BoltzTraP2 26.3.1", "known_error": "In our tests against HSE06 with spin–orbit coupling, r²SCAN's mean masses were 8% off for the electrons of 12 semiconductors and 13% off for the holes of nine, which were mostly too light."}, "notes": ["A carrier's mass is the harmonic mean over directions.", "The distance to the next band is the least at one k-point, among the states within 0.1 eV of the edge.", "Coordinates of k are in the reciprocal axes of the conventional cell.", "The remaining notes are on the crystal's structure and ground state.", "The gap in r²SCAN is typically 20 to 30% too narrow, by our tests."], "structure": {"cell": {"a": 7.398, "b": 10.513, "c": 4.109}, "sites": [["Na", "4c", 0.0765, 0.2898, 0], ["S", "2a", 0, 0, 0.1207], ["S", "4c", 0.1917, 0.6812, 0.5002], ["S", "4c", 0.2345, 0.9965, 0.4001]], "relaxed_in": "r²SCAN", "starting_structure": "a calculated one from the Open Quantum Materials Database"}, "values": {"electron_mass_mₑ": 0.81, "electron_masses_by_direction_mₑ": {"along b": 0.45, "along a": 0.86, "along c": 3.2}, "electron_density_of_states_mass_mₑ": 1.0, "effective_density_of_conduction_states_at_300_K_per_cm3": 2.6e+19, "conduction_bottom_at": "Γ", "distance_to_the_next_conduction_band_eV": 0.33, "hole_mass_mₑ": 2.3, "hole_masses_by_direction_mₑ": {"along a": 1.6, "along c": 2.1, "along b": 4.6}, "hole_density_of_states_mass_mₑ": 3.6, "effective_density_of_valence_states_at_300_K_per_cm3": 1.7e+20, "valence_top_at": "near k = (0.27, 0, 0)", "distance_to_the_next_valence_band_eV": 0.0}, "ground_state": {"method": "r²SCAN", "program": "dft", "energy_above_hull_meV_per_atom": 0, "magnetic_order": "none"}, "run_times": {"this_property": ["r²SCAN single point with band energies (14 atoms, 36 k-points, bands at 40 k-points): 11 s on 4 vCPUs (Intel Xeon).", "r²SCAN single point with band energies, 5 runs (14 atoms, 36 k-points): from 11 s (bands at 79 k-points) to 24 s (bands at 320 k-points) on 16 vCPUs (Intel Xeon), summing to 91 s.", "BoltzTraP2, band interpolation and Boltzmann transport (14 atoms, 6 bands, 525 irreducible k-points): 11 s on 4 vCPUs (Intel Xeon).", "Together these used 26 vCPU-minutes."]}}